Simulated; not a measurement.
{"formula": "Fe2Pt3Zn", "space_group": "P4/mmm", "property": "magnetic moments under pressure", "method": {"name": "r²SCAN, from cells of slightly less and more volume with the shape and atoms relaxed, at 0 K", "program": "dft", "known_error": "In our tests of r²SCAN on three strongly magnetic metals, the net moment's fall with pressure was within 12% of the measured one in two of them, but three times too small in YFe₂, and in 29 crystals whose d ln m/d ln V was 1 or more, another meta-GGA found no magnetic order in half, and typically differed by a factor of two in the rest."}, "notes": ["The values leave out spin–orbit coupling.", "The remaining notes are on the crystal's structure and ground state.", "r²SCAN puts the magnetic metals Cr, Fe and Co too low in energy beside many of their compounds, so one that has been made can seem unstable, most of all where that element is among its competing phases.", "r²SCAN can give a metal moments that are too large, or that the real one lacks, and can choose the wrong order."], "values": {"log_moment_slope_with_log_volume": 0.42, "hydrostatic_bulk_modulus_GPa": 209}, "structure": {"cell": {"a": 2.773, "c": 10.923}, "sites": [["Fe", "2g", 0, 0, 0.1676], ["Pt", "1c", 0.5, 0.5, 0], ["Pt", "2h", 0.5, 0.5, 0.3335], ["Zn", "1b", 0, 0, 0.5]], "relaxed_in": "r²SCAN", "starting_structure": "a calculated one from the Alexandria database"}, "ground_state": {"method": "r²SCAN", "program": "dft", "energy_above_hull_meV_per_atom": 5, "magnetic_order": "ferromagnetic"}, "notes_on_the_results": {"notes": ["With 2% less and more volume (steps of 0.02 in ln V), and the shape and atoms relaxed, in the same magnetic order, the pressure changes by +4.37 and −3.98 GPa, which is a bulk modulus of 209 GPa. Each 1% of volume changes a by 0.33% and c by 0.34%.", "The integral of the spin density's size, which is 1.34 μB per atom, changes by −0.89% when squeezed and by +0.80% when stretched, so d ln m/d ln V is 0.42. The net moment changes by −0.064 and +0.055 μB per formula unit."]}, "run_times": {"this_property": ["r²SCAN relaxation in a fixed cell, 7 runs (6 atoms, 972 k-points, spin-polarised): from 9 s to 12 s (both of those: 1 step) on 16 vCPUs (AMD EPYC), summing to 76 s."]}}